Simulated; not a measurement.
{"property": "capture of carriers at a defect's level", "host": "wurtzite GaN", "formula": "GaN", "space_group": "P6_3mc", "defect": "Al on a site of Ga next to a vacancy of N", "symbol": "Al_Ga–v_N", "level": "(+2/+1)", "series": ["Capture at the levels of Al_Ga–v_N in wurtzite GaN", "Capture at the (+2/+1) level of Al_Ga in wurtzite GaN, alone and with a neighbouring defect", "Capture at the (+2/+1) level of v_N in wurtzite GaN, alone and with a neighbouring defect"], "method": "Every value is calculated by DFT, and not measured, in our plane-wave PAW DFT code. Each is under its method's name: the screened hybrid HSE06; DD-r²SCAN, which is r²SCAN with a share of 1/ε∞ = 0.184 of unscreened exact exchange; the middle-range hybrid HISS; or plain r²SCAN, whose gap is too narrow. The cell has 156 sites, on r²SCAN's lattice, with one mean-value k-point and smooth cutoffs centred on 480 eV (HSE06 and HISS) and 510 eV (DD-r²SCAN and r²SCAN). Each charge's start came from a search of many sites, shapes and spins in r²SCAN and HSE06, on an earlier build. HSE06 relaxed those starts. To find two states that a downhill path joins, one charge's structure is then given the other charge and relaxed. Each method relaxed both states at those spins, and followed each along the line through the minima, with closed shells kept unpolarised. Lower electronic states were searched for at both minima's structures, and not at the other points. The points take a looser SCF tolerance than the default, which moved a test's energy by under 0.2 meV. Where the carrier leaves its orbital on the defect, the difference of the two curves is extended as a straight line. Levels have Kumagai and Oba's correction (Phys. Rev. B 89, 195205), and count from that method's own band edges. The ions beyond the cell are added, as a second vibration that a point charge displaces, to the relaxation energies, Huang–Rhys factors, light, barriers and cross-sections. Cross-sections follow Alkauskas, Yan and Van de Walle (Phys. Rev. B 90, 075202), on each method's anharmonic curves. All take HSE06's electron–phonon coupling with the bands within 26 meV of the edge, uncorrected for the cell's charge, and a point charge's Sommerfeld factor at HSE06's harmonic mean mass. That analysis is by our own code. There is no spin–orbit coupling, dispersion term, vibrational entropy or narrowing of the gap by vibrations.", "lab_check": {"result": "This kind missed most of the marks that were set before it was compared with measurements. Only its levels passed. The figures are HSE06's, mostly for Si, Ge and GaN, and no gate oxide or silicon nitride was checked.", "levels": "Passed in HSE06 and DD-r²SCAN, and missed in the other two. 55 of 57 were found, and missed by 0.13 eV on average (10% of the gap), and by up to 0.67. DD-r²SCAN's missed by 0.13, HISS's by 0.18 and r²SCAN's by 0.28. Differences within a host missed by 0.14 eV, which is 90% of their mean size, though those over 0.2 eV had the right sign in 93% of pairs. The only three in oxides (Ga₂O₃ and ZnO) were all about 0.4 eV too shallow (34 to 71% of their depth). HSE06's gaps of GaN and AlN are 8% too narrow, and the other hybrids' 5 to 16% too wide. Oxides' gaps may be further off.", "relaxation_energies": "Missed. 20 were too large by 0.17 eV on average (53% of the measured mean), as an offset and not a factor, and the other hybrids' were larger still. In GaN about 0.07 eV of that comes from how the measured ones are defined. Changes within a host were good to 28%, and those over 0.1 eV had the right sign in 96% of pairs. Ten phonon energies were 37% too low, largely as they leave out the ions beyond the cell.", "light": "Missed. All 16 energies were too low, by 0.45 eV on average (17%; DD-r²SCAN's missed by 12% and HISS's by 11%) and by up to 1.3 in ZnO, though changes over 0.2 eV within a host all had the right sign. Ten widths in GaN were within 11% on average, but their order was unreliable.", "cross_sections": "Missed badly. 30 of 44 got a value. The 16 that release under three times their relaxation energy were off by a median factor of 10, and by up to 10⁵. The other 14 were off by a median factor of about 6,000, and by up to 10¹⁰ or more, nearly all too low, as were all 7 at attractive centres.", "barriers": "Missed. The cross-sections' own had a value for only 11, which missed by 0.02 eV on average, or as much as their size. Of the 16 classical barriers on the curves, 8 were under 0.1 eV, and the rest were 0.12 to 2.3 eV. So a high barrier or a small cross-section here doesn't show that the real capture is slow."}, "known_error": "A random sample, of 69 levels of 25 defects, was repeated in HSE06 in a cell about twice as large, at one k-point. In gaps over 2 eV the levels moved by 0.3% of the gap on average, the relaxation energies by 1.5% of their mean and the barriers by 5% of theirs. In narrower gaps those were 1.3%, 7% and 27%, the last mostly in a few cases. Cross-sections typically moved under twofold, but at worst by over 10⁵ (in Ge). By the later, fuller set of those repeats, about one in nine distances between the minima, and one in seven Huang–Rhys factors, moved by 10% or more. Searching 26 crossings in all coordinates changed their barriers by about 20% of their mean, and lowered 5 by over 0.1 eV. In a small cell, VASP's HSE06 repeated 172 sums of the two relaxation energies to 0.3% of their mean in the wider gaps, and to 0.5% in the narrower. In one more it ended in another electronic state, and was 55% higher. A barrier that rests on an extended curve is rough. Searching 61 defects again, with three times the random moves, found a lower state at 7 of their 183 stable charges (4%).", "definitions": "Q is the mass-weighted distance along the straight line from the higher charge's minimum (x = 0) to the lower's (x = 1). A charge's relaxation energy is its energy at the other's structure above its own minimum. Its phonon energy is from the cell's curvature along Q about that minimum, and its Huang–Rhys factor counts the phonons in its relaxation. A barrier on the curves is the least classical energy at which the two states meet, with the carrier at its band's edge. Tunnelling or a crossing off the line can make a real activation energy far lower, and a repulsive centre's field adds to it. Marcus's is (released − λ)²/4λ, for the mean relaxation energy λ, where the two are within twofold. A capture is inverted if it releases more than the final charge's relaxation energy. Light's energies are vertical ones, between the level and that band's edge. They're given where they lie in the gap and both charges keep the carrier on the defect, and don't show that it glows. A width is at half height, for a Gaussian. It takes one vibration along the line for all those in the cell, and so is narrower than they would give wherever soft and stiff ones both take part. A cross-section is for direct capture by many phonons alone, into one final structure, and is the coefficient over √(3kT/m), with the density-of-states mass. It leaves out capture through excited or hydrogen-like states, other vibrations, Auger capture and light, so a real one can be far larger. The carrier is taken to be in its band, though many oxides trap holes by themselves. A host's atom between the sites, with an empty site beside it, has sometimes just swung aside by about 1 Å, with its bonds whole. A small v is a vacancy.", "notes_with_values_in_HSE06_unless_they_name_another_method": ["Some of these results are doubtful; see the notes after them."], "band_gap_eV": {"HSE06": 3.21, "DD-r²SCAN": 3.69, "HISS": 4.06, "r²SCAN": 2.36}, "level_above_valence_band_eV": {"HSE06": 0.45, "DD-r²SCAN": 0.74, "HISS": 0.92, "r²SCAN": -0.07}, "distance_between_the_minima_u½Å": {"HSE06": 3.34, "DD-r²SCAN": 3.34, "HISS": 3.4, "r²SCAN": 3.21}, "longest_move_of_an_atom_Å": {"HSE06": 0.22, "DD-r²SCAN": 0.21, "HISS": 0.21, "r²SCAN": 0.2}, "part_of_each_relaxation_energy_from_ions_beyond_the_cell_eV": 0.14, "states": [{"charge": 2, "net_spin_μB": 1, "structure_in_HSE06": "One Al lies 0.43 Å from a 4-fold site of Ga, with 3 N at 1.83 Å. A 4-fold site of N is empty, 2.39 Å from the Al.", "relaxation_is_a_rough_one_from_an_extended_curve_in": "r²SCAN", "relaxation_energy_eV": {"HSE06": 0.84, "DD-r²SCAN": 0.87, "HISS": 0.97, "r²SCAN": 0.71}, "phonon_energy_meV": {"HSE06": 23, "DD-r²SCAN": 23, "HISS": 24, "r²SCAN": 22}, "Huang_Rhys_factor": {"HSE06": 32.0, "DD-r²SCAN": 33.0, "HISS": 36.0, "r²SCAN": 27.0}}, {"charge": 1, "net_spin_μB": 0, "structure_in_HSE06": "One Al lies on a 4-fold site of Ga, with 3 N at 1.85 Å. A 4-fold site of N is empty, 2.17 Å from the Al.", "relaxation_energy_eV": {"HSE06": 0.97, "DD-r²SCAN": 0.98, "HISS": 1.05, "r²SCAN": 0.88}, "phonon_energy_meV": {"HSE06": 26, "DD-r²SCAN": 26, "HISS": 27, "r²SCAN": 26}, "Huang_Rhys_factor": {"HSE06": 33.0, "DD-r²SCAN": 33.0, "HISS": 35.0, "r²SCAN": 30.0}}], "electron_capture": {"reaction": "Al_Ga–v_N(+2) + e⁻ → Al_Ga–v_N(+1)", "centre": "attractive", "energy_released_eV": {"HSE06": 2.76, "DD-r²SCAN": 2.95, "HISS": 3.14, "r²SCAN": 2.44}, "barrier_rests_on_an_extended_curve_in": "HSE06 and DD-r²SCAN", "Marcus's_barrier_eV": {"HSE06": 0.95, "DD-r²SCAN": 1.11, "HISS": 1.12, "r²SCAN": 0.85}, "emitted_light_eV": {"HSE06": 1.79, "DD-r²SCAN": 1.97, "HISS": 2.09, "r²SCAN": 1.56}, "its_width_at_0_K_eV": {"HSE06": 0.43, "DD-r²SCAN": 0.43, "HISS": 0.44, "r²SCAN": 0.42}, "doubts_on_the_cross_section": "An attractive centre often captures much faster through its hydrogen-like states.", "direct_multiphonon_cross_section_at_300_K_cm²": {"HSE06": 2.5e-21, "DD-r²SCAN": 5.8e-23, "HISS": 8.9e-24, "r²SCAN": 1.1e-19}, "its_range_among_the_hybrids_in_decades": 2.4, "in_HSE06": {"coupling_eV_per_u½Å": 0.075, "coupling_taken_at": "Al_Ga–v_N(+1)", "Sommerfeld_factor_at_300_K": 15.0, "coefficient_at_300_K_cm³_per_s": 6.6e-14, "cross_section_cm²": {"150 K": 4.3e-23, "450 K": 8e-20}, "its_activation_energy_near_300_K_eV": 0.2}}, "hole_capture": {"reaction": "Al_Ga–v_N(+1) + h⁺ → Al_Ga–v_N(+2)", "centre": "repulsive", "energy_released_eV": {"HSE06": 0.45, "DD-r²SCAN": 0.74, "HISS": 0.92, "r²SCAN": -0.07}, "barrier_on_the_curves_eV": {"HSE06": 0.05, "DD-r²SCAN": 0.01, "HISS": 0.0}, "Marcus's_barrier_eV": {"HSE06": 0.06, "DD-r²SCAN": 0.01, "HISS": 0.0, "r²SCAN": 0.24}, "absorbed_light_that_frees_the_carrier_eV": {"HSE06": 1.43, "DD-r²SCAN": 1.72, "HISS": 1.97, "r²SCAN": 0.8}, "direct_multiphonon_cross_section_at_300_K_cm²": {"HSE06": 6.3e-20, "DD-r²SCAN": 4e-19, "HISS": 4.9e-19, "r²SCAN": 1.8e-23}, "its_range_among_the_hybrids_in_decades": 0.9, "in_HSE06": {"coupling_eV_per_u½Å": 0.0016, "coupling_taken_at": "Al_Ga–v_N(+2)", "Sommerfeld_factor_at_300_K": 0.0056, "coefficient_at_300_K_cm³_per_s": 6.3e-13, "cross_section_cm²": {"150 K": 7e-21, "450 K": 1.7e-19}, "its_activation_energy_near_300_K_eV": 0.07}}, "agreement_between_methods": {"the_level_lies": {"in the gap's lower half": "HSE06, DD-r²SCAN and HISS", "outside the gap": "r²SCAN"}, "the_lower_barrier_on_the_curves_is": {"the hole's": "HSE06, DD-r²SCAN, HISS and r²SCAN"}, "the_electron's_capture_is": {"inverted": "HSE06, DD-r²SCAN, HISS and r²SCAN"}, "the_hole's_capture_is": {"not inverted": "HSE06, DD-r²SCAN, HISS and r²SCAN"}, "range_of_λ_among_the_hybrids_as_percent_of_its_mean": 11}, "atoms_in_HSE06": {"orbital_that_takes_the_carrier": "By Löwdin's projections at x = 0.5 and one k-point, which can make like atoms differ, it has 15% on Ga1 (mostly p), 15% on Ga2 (mostly p), 15% on Ga3 (mostly p) and 7% on Al1 (mostly p), and 7% on the half of the atoms that is furthest from the defect.", "bonds_and_near_distances_that_change_most_Å_from_+2_to_+1": ["Ga2–Ga1 3.493 → 3.153", "Ga1–Al1 3.692 → 3.356", "Ga2–Al1 3.693 → 3.358", "N4–Ga3 1.893 → 1.935", "N5–Ga2 1.893 → 1.935", "Ga1–N9 1.894 → 1.935", "N8–Ga1 1.894 → 1.935", "Ga2–N7 1.894 → 1.935", "Ga3–N6 1.894 → 1.935"], "shortest_distances_between_a_vacancy's_neighbours_Å": ["Ga–Ga 3.49 → 3.15 (3.18 in the perfect crystal)", "Ga–Ga 3.49 → 3.16 (3.18 in the perfect crystal)", "Ga–Ga 3.49 → 3.16 (3.18 in the perfect crystal)", "Ga–Al 3.69 → 3.36 (3.18 in the perfect crystal)", "Ga–Al 3.69 → 3.36 (3.18 in the perfect crystal)", "Ga–Al 3.69 → 3.36 (3.18 in the perfect crystal)"], "columns": "atom | place at x = 0, in Å from the defect's middle | move to x = 1, in Å | moments at x = 0 and 1, in μB | Bader charges likewise", "nearest_atoms": ["Al1 | 0.00 0.00 -1.19 | 0.00 0.00 0.21 | 0.08 0.00 | 2.39 2.33", "N1 | 1.57 -0.91 -1.40 | -0.01 0.01 0.01 | 0.01 0.00 | -1.93 -1.92", "N2 | -1.57 -0.91 -1.40 | 0.01 0.01 0.01 | 0.01 0.00 | -1.93 -1.92", "N3 | 0.00 1.82 -1.40 | 0.00 -0.02 0.01 | 0.01 0.00 | -1.93 -1.92", "Ga1 | -1.75 -1.01 1.90 | 0.17 0.10 -0.06 | 0.16 0.00 | 1.42 1.26", "Ga2 | 1.75 -1.01 1.90 | -0.17 0.10 -0.06 | 0.16 0.00 | 1.42 1.27", "Ga3 | 0.00 2.02 1.90 | 0.00 -0.19 -0.06 | 0.16 0.00 | 1.42 1.28", "N4 | 1.59 2.75 1.19 | -0.01 -0.01 0.01 | 0.03 0.00 | -1.66 -1.67", "N5 | 3.18 0.01 1.19 | -0.02 -0.01 0.01 | 0.02 0.00 | -1.66 -1.67", "N6 | -1.59 2.75 1.19 | 0.01 -0.01 0.01 | 0.03 0.00 | -1.66 -1.67", "N7 | 1.58 -2.75 1.19 | -0.01 0.02 0.01 | 0.03 0.00 | -1.67 -1.67", "N8 | -1.58 -2.75 1.18 | 0.01 0.02 0.01 | 0.03 0.00 | -1.66 -1.67", "N9 | -3.18 0.01 1.18 | 0.02 -0.01 0.01 | 0.02 0.00 | -1.66 -1.67"]}, "curves_in_HSE06": {"columns": "x | Q in u½Å | the cell's energy in eV above its own minimum, of Al_Ga–v_N(+2) | of Al_Ga–v_N(+1). Brackets mark a point that the curve leaves out, as one charge's electrons are changing their state there or before it, and a dash one that wasn't obtained.", "points": ["-2.06 | -6.90 | 2.568 | (5.428)", "-1.48 | -4.95 | 1.385 | (4.092)", "-0.95 | -3.17 | 0.588 | 2.779", "-0.45 | -1.49 | 0.135 | 1.643", "0.00 | 0.00 | 0.000 | 0.829", "0.25 | 0.84 | 0.043 | 0.480", "0.50 | 1.67 | 0.173 | 0.220", "0.75 | 2.51 | 0.392 | 0.056", "1.00 | 3.34 | 0.694 | 0.000", "1.40 | 4.66 | (1.112) | 0.152", "1.78 | 5.95 | – | 0.615", "2.16 | 7.21 | – | 1.417", "2.54 | 8.50 | – | 2.621"]}, "host_crystal": {"primitive_cell_Å": ["3.1839 0.0000 0.0000", "-1.5920 2.7574 0.0000", "0.0000 0.0000 5.1846"], "supercell_matrix": [[3, -1, 1], [-2, -3, 2], [1, -2, -2]], "nearest_image_Å": 12.6, "means_over_directions_in_r²SCAN": {"optical_permittivity": 5.43, "static_permittivity": 9.95, "mean_longitudinal_optical_phonon_meV": 91}, "masses_of_one_band_and_valley_in_HSE06": {"electron": {"density_of_states": 0.2, "harmonic_mean": 0.2}, "hole": {"density_of_states": 1.4, "harmonic_mean": 0.51}}}, "notes_on_the_results": {"notes_with_values_in_HSE06_unless_they_name_another_method": ["Al_Ga–v_N(+2) is never the lowest charge (a negative U), by at least 0.09 eV: +3 and +1 are equal at 0.54 eV from the valence band's edge.", "In the search for starts this pair at +2 and +1 lay above its separated parts at every Fermi level, so there it isn't bound, and would last only while they can't move.", "In r²SCAN the level lies outside the gap, so one of the two charges would give up its carrier to a band."]}, "run_times": ["HSE06 relaxation and search for lower electronic states in our DFT code, 3 runs (155 atoms): 19 to 29 s each on one H100.", "HSE06 in our DFT code: both charges' relaxations, the points of both curves, and the searches for lower electronic states (155 atoms): 141 s on one H100.", "HSE06 relaxation of the perfect supercell, and band edges in the primitive cell, in our DFT code (156 atoms): 19 s on one H200.", "HSE06 electron–phonon couplings with the band edges in our DFT code (155 atoms): 119 s on one H100.", "DD-r²SCAN in our DFT code: both charges' relaxations, the points of both curves, and the searches for lower electronic states (155 atoms): 175 s on one H100.", "DD-r²SCAN relaxation of the perfect supercell, and band edges in the primitive cell, in our DFT code (156 atoms): 17 s on one H200.", "HISS in our DFT code: both charges' relaxations, the points of both curves, and the searches for lower electronic states (155 atoms): 181 s on one H100.", "HISS relaxation of the perfect supercell, and band edges in the primitive cell, in our DFT code (156 atoms): 28 s on one H200.", "r²SCAN in our DFT code: both charges' relaxations, the points of both curves, and the searches for lower electronic states (155 atoms): 720 s on 32 vCPUs (AMD EPYC 9755).", "r²SCAN relaxation of the perfect supercell, and band edges in the primitive cell, in our DFT code (156 atoms): 12 s on one H200."]}